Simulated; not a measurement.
{"formula": "LiPbPuBr6", "space_group": "P-31c", "property": "magnetic ground state among collinear orders", "method": {"name": "r²SCAN+rVV10", "program": "dft", "known_error": "On compounds of Ce, Yb and the actinides in our tests, it told rightly whether a magnet has a net moment or is an antiferromagnet in 29 of 41, and gave moments to 30 of 43 that have no magnetic order."}, "notes": ["The moments are spins alone, and a site's is that within a sphere whose radius is about 0.4 of its atom's shortest bond.", "The values with spin–orbit coupling rest on a further run, with no atom moved and the spins started along c. All the others leave it out. A small change in an actinide's spin doesn't show that the coupling matters little.", "A partly filled 5f shell has several states in r²SCAN, and a calculation can end in one that is up to 0.1 eV per atom above the lowest, with another gap and another ranking of the magnetic orders.", "The moments on plutonium are the spins alone, without the orbital moment, which opposes the spin and is usually as large or larger. The real moments on plutonium, and their order, may be quite different, or they may vanish. With five 5f electrons plutonium's real moment is about 1 μB at most, and with six it is zero, so a larger spin here doesn't mean a larger real moment.", "r²SCAN puts the filled 5f levels of plutonium too high and the empty ones too low, so the real gap may be much wider than r²SCAN's, as it was by 1.5 to 2 eV in our tests of three dioxides.", "With spin–orbit coupling a gap in r²SCAN+rVV10 is usually too narrow, so it needn't be nearer the real one than the gap without."], "caution": "Some of these results are doubtful; see the notes after them.", "values": {"magnetic_order": "ferromagnetic", "kind_of_order_is_decided_in_this_method": false, "net_moment_μB_per_formula_unit": 5.0, "magnetisation_T": 0.2, "site_moments_μB": {"Pu": 4.8}, "with_spin_orbit": {"sizes_of_spin_moments_μB": {"Pu": 4.63}, "net_spin_moment_μB_per_formula_unit": 4.86}, "without_it_on_the_same_k_points": {"sizes_of_spin_moments_μB": {"Pu": 4.8}, "net_spin_moment_μB_per_formula_unit": 5.0}, "list_of_orders_from_another_structure_or_filling": [{"order": "parallel spins", "energy_meV_per_magnetic_atom": 0}, {"order": "spins opposed in half of the Pu–Pu pairs at 7.11 Å and all at 7.68 Å", "energy_meV_per_magnetic_atom": 0.2}, {"order": "spins opposed in half of the Pu–Pu pairs at 7.11 Å and none at 7.68 Å", "energy_meV_per_magnetic_atom": 0.4}, {"order": "spins opposed in all of the Pu–Pu pairs at 7.11 Å and all at 7.68 Å", "energy_meV_per_magnetic_atom": 0.4}]}, "structure": {"cell": {"a": 7.131, "c": 13.001}, "sites": [["Li", "2c", "1/3", "2/3", 0.25], ["Pb", "2b", 0, 0, 0], ["Pu", "2d", "2/3", "1/3", 0.25], ["Br", "12i", 0.0153, 0.3609, 0.1281]], "relaxed_in": "r²SCAN+rVV10", "starting_structure": "a calculated one from the Alexandria database"}, "ground_state": {"method": "r²SCAN+rVV10", "program": "dft", "energy_above_hull_meV_per_atom": 37}, "notes_on_the_results": {"notes": ["By their coarse meshes of k-points, the list's energies can be several meV off.", "The runs in the list of orders had another structure, spin state or filling of the orbitals than the ground state, so their energies don't measure the coupling of its spins.", "The magnetic order is undecided, since the lowest states are too close to rank with confidence. One of them has opposed spins and no net moment, and the values are for another. The spins lie 7.1 Å or more apart and hardly couple, so they would be paramagnetic at all but the lowest temperatures.", "This is the lowest state found from 14 collinear starts. The list's distances and energies, per Pu, are from rougher runs with fewer k-points, on one structure close to the final one. With the two compared states relaxed and with the full k-points, the best other state lies 0.2 meV per Pu higher. The list leaves out further states, from +0.4 up.", "Parallel spins gain 272 meV per Pu on leaving the crystal's symmetry, under which the electrons share a degenerate level's orbitals equally. That comes from filling some of those orbitals rather than others, together with the distortion, and mostly from the filling if the atoms hardly move.", "Spin–orbit coupling, which the search of orders leaves out, splits an f shell's levels by itself, so the real crystal may gain nothing by distorting.", "A distortion to a lower symmetry strains the crystal by up to 0.5%, which is averaged out in the structure that is given."]}}